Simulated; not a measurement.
{"formula": "Ba5Sr6Ca", "space_group": "Immm", "property": "magnetic moments under pressure", "method": {"name": "r²SCAN, from cells of slightly less and more volume with the shape and atoms relaxed, at 0 K", "program": "dft", "known_error": "In our tests of r²SCAN on three strongly magnetic metals, the net moment's fall with pressure was within 12% of the measured one in two of them, but three times too small in YFe₂, and in 29 crystals whose d ln m/d ln V was 1 or more, another meta-GGA found no magnetic order in half, and typically differed by a factor of two in the rest."}, "caution": "Some of these results are doubtful; see the notes after them.", "values": {"log_moment_slope_with_log_volume": null, "hydrostatic_bulk_modulus_GPa": 10.7}, "structure": {"cell": {"a": 4.916, "b": 13.941, "c": 20.859}, "sites": [["Ba", "2a", 0, 0, 0], ["Ba", "4i", 0, 0, 0.3426], ["Ba", "4j", 0.5, 0, 0.1706], ["Sr", "4h", 0, 0.2368, 0.5], ["Sr", "8l", 0, 0.2519, 0.1663], ["Ca", "2d", 0.5, 0, 0.5]], "relaxed_in": "r²SCAN", "starting_structure": "a calculated one from the Alexandria database"}, "ground_state": {"method": "r²SCAN", "program": "dft", "energy_above_hull_meV_per_atom": 9, "magnetic_order": "ferromagnetic", "kind_of_order_is_decided_in_this_method": false}, "notes_on_the_results": {"notes": ["Those differ slightly, which adds to the error of any difference between the runs, and can by itself fail a check.", "With 2% less and more volume (steps of 0.02 in ln V), and the shape and atoms relaxed, in the same magnetic order, the pressure changes by +0.22 and −0.21 GPa, which is a bulk modulus of 10.7 GPa. Each 1% of volume changes a by 0.25%, b by 0.39% and c by 0.36%.", "The integral of the spin density's size, which is 0.52 μB per atom, changes by −0.14% when squeezed and by +0.09% when stretched, but some spins turn over, so no slope is given.", "Its elastic constants didn't settle whether the structure is mechanically stable, and these results are for it with its symmetry kept.", "The remaining notes are on the crystal's structure and ground state.", "The crystal's relaxation moved far from the starting structure.", "The magnetic order is undecided, since no order with opposed spins was tried. DFT often gives a metal weak moments that the real one lacks, so this one's may not be real."]}, "run_times": {"this_property": ["r²SCAN relaxation in a fixed cell, 8 runs (12 atoms, 144 k-points, spin-polarised): from 81 s (1 step) to 3.7 min (4 steps) on 16 vCPUs, summing to 18 min.", "r²SCAN relaxation in a fixed cell (12 atoms, 144 k-points, spin-polarised, 3 steps): 9.5 min on 32 vCPUs (AMD EPYC).", "Together these used 9.9 vCPU-hours."]}}